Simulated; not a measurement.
{"formula": "Ba8Bi4O17", "space_group": "P1", "property": "quasiparticle band gap", "method": {"name": "G₀W₀ from r²SCAN, without phonons or spin–orbit coupling, but for the values that name the coupling", "program": "dft", "known_error": "In our tests on nine simple compounds of Tl, Pb or Bi, G₀W₀ from r²SCAN was 0.3 eV too wide on average with spin–orbit coupling."}, "notes": ["For the gap with spin–orbit coupling, each band edge is moved as the coupling moves it in r²SCAN.", "The DFT code gives the quasiparticle levels, and our own scripts extrapolate them in plane waves and k-points and interpolate them onto a denser mesh of k-points.", "Coordinates of k are in the reciprocal axes of the conventional cell."], "structure": {"cell": {"a": 6.281, "b": 6.312, "c": 14.055, "alpha": 102.6, "beta": 102.38, "gamma": 90.25}, "sites": [["Ba", "1a", 0, 0, 0], ["Ba", "1a", 0.0845, 0.6147, 0.1698], ["Ba", "1a", 0.1819, 0.2287, 0.321], ["Ba", "1a", 0.3598, 0.3812, 0.6905], ["Ba", "1a", 0.5073, 0.495, 0.0008], ["Ba", "1a", 0.6472, 0.7251, 0.3207], ["Ba", "1a", 0.7621, 0.3086, 0.4933], ["Ba", "1a", 0.8612, 0.9127, 0.6879], ["Bi", "1a", 0.2684, 0.805, 0.5044], ["Bi", "1a", 0.428, 0.9435, 0.8431], ["Bi", "1a", 0.5946, 0.1034, 0.1624], ["Bi", "1a", 0.9259, 0.4489, 0.8368], ["O", "1a", -0.0025, 0.5995, 0.4333], ["O", "1a", 0.0754, 0.0514, 0.5573], ["O", "1a", 0.0698, 0.5409, 0.987], ["O", "1a", 0.13, 0.6917, 0.8062], ["O", "1a", 0.1727, 0.2149, 0.8156], ["O", "1a", 0.3296, 0.9337, 0.1832], ["O", "1a", 0.4195, 0.3858, 0.1864], ["O", "1a", 0.4231, 0.7881, 0.6467], ["O", "1a", 0.4311, 0.0451, -0.0017], ["O", "1a", 0.4246, 0.0112, 0.4426], ["O", "1a", 0.4478, 0.5578, 0.4385], ["O", "1a", 0.6736, 0.6756, 0.8588], ["O", "1a", 0.7157, 0.1924, 0.8548], ["O", "1a", 0.7522, 0.8179, 0.1253], ["O", "1a", 0.7617, 0.1308, 0.3125], ["O", "1a", 0.783, 0.3551, 0.6841], ["O", "1a", 0.8417, 0.2823, 0.1337]], "relaxed_in": "r²SCAN", "starting_structure": "a calculated one from the Alexandria database"}, "values": {"band_gap_eV": 2.01, "gap_type": "indirect", "valence_top_at": "zone-boundary point k = (0.5, −0.5, 0)", "conduction_bottom_at": "zone-boundary point k = (0.5, 0, −0.5)", "least_direct_gap_eV": 2.8, "least_direct_gap_at": "zone-boundary point k = (0.5, 0, −0.5)", "numerical_error_eV": 0.06, "quasiparticle_weight_at_valence_top": 0.75, "quasiparticle_weight_at_conduction_bottom": 0.77, "gap_between_the_same_states_in_r²SCAN_eV": 1.18, "gap_between_the_same_states_with_bare_exchange_eV": 6.6, "band_gap_with_spin_orbit_eV": 1.94, "least_direct_gap_with_spin_orbit_eV": 2.76}, "ground_state": {"method": "r²SCAN", "program": "dft", "energy_above_hull_meV_per_atom": 12, "band_gap_eV": 1.18, "band_gap_with_spin_orbit_eV": 1.12, "magnetic_order": "none"}, "notes_on_the_results": {"notes": ["On 32 k-points, with the screening and the empty bands cut off at 100 eV, G₀W₀'s gap is an unconverged 1.93 eV. Extrapolating the mesh, from 12 and 32 points, changes that by −0.01 eV. Extrapolating the basis, by runs with harder PAW files and cutoffs of up to 260 eV on a coarser mesh, and by a remainder that is fitted to higher cutoffs in small cells, changes it by +0.08 eV. The numerical error is about ±0.06 eV, mostly from the basis."]}, "run_times": {"this_property": ["G₀W₀@r²SCAN quasiparticle energies with their ground state, 3 runs (29 atoms): from 81 s (2 k-points, 1,325 bands, 100 eV screening cutoff) to 3.7 min (4 k-points, 1,325 bands, 100 eV screening cutoff) on 4 vCPUs (Intel Xeon), summing to 8.7 min.", "G₀W₀@r²SCAN quasiparticle energies with their ground state, 3 runs (29 atoms): from 53 s (12 k-points, 1,325 bands, 100 eV screening cutoff) to 3.8 min (32 k-points, 1,325 bands, 100 eV screening cutoff) on 60 vCPUs (Intel Xeon), summing to 6.5 min.", "G₀W₀@r²SCAN quasiparticle energies with their ground state (29 atoms, 2 k-points, 2,690 bands, 165 eV screening cutoff): 2.1 min on 16 vCPUs (Intel Xeon).", "r²SCAN single point with band energies, 3 runs (29 atoms, 24 k-points): from 14 s (bands at 2 k-points) to 23 s (bands at 10 k-points) on 16 vCPUs (Intel Xeon), summing to 52 s.", "r²SCAN+SOC single point with band energies (29 atoms, 24 k-points, with a search for the band edges over many further k-points): 2.4 min on 16 vCPUs (Intel Xeon).", "Together these used 8.5 vCPU-hours."]}}